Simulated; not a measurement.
{"formula": "CaBi2Ta2O9", "space_group": "Cmc2_1", "property": "point defect", "of": {"defect": "Li on Ca's site"}, "method": {"name": "DD-RSH-CAM supercell at one k-point, with the atoms held where r²SCAN left them after a search in PBEsol, and corrected for its size", "program": "VASP 6.6.1, with our DFT code for the band gap and the permittivities, and pydefect 0.10.1 for the correction", "known_error": "Four deep acceptors' levels were 0.4 to 1.2 eV deeper than measured."}, "notes": ["Charges from +1 to −1 were calculated, in a supercell of 112 atoms whose images lie 11.0 Å apart. There, at one mean-value k-point, away from Γ, VASP relaxed ten defect structures with PBEsol, and then, with r²SCAN, the best at each charge that the defect held. A relaxation stops, often at its first step in the second functional, once it is predicted to gain under 4 meV more in the first or 8 meV in the second, and that gain is counted. One that runs out of steps may have up to 50 meV left. The size correction (after Kumagai and Oba) uses a static permittivity of 55 to 68 by axis.", "This Li has no valence electron left to give once the defect's charge is −1, so at +1 the further holes are on the host's atoms. Only the nearest neighbours are listed, so longer bonds may be left out.", "The remaining notes are on the crystal's structure and ground state.", "With spin–orbit coupling a gap in r²SCAN is usually too narrow, so it needn't be nearer the real one than the gap without."], "caution": "Some of these results are doubtful; see the notes after them.", "structure": {"cell": {"a": 25.101, "b": 5.435, "c": 5.491}, "sites": [["Ca", "4a", 0, 0.2447, 0], ["Bi", "8b", 0.1989, 0.2213, 0.0418], ["Ta", "8b", 0.0815, 0.2525, 0.4659], ["O", "4a", 0, 0.3274, 0.4297], ["O", "8b", 0.0615, 0.0371, 0.7342], ["O", "8b", 0.0858, 0.4483, 0.1515], ["O", "8b", 0.1543, 0.1722, 0.4522], ["O", "8b", 0.251, 0.484, 0.2635]], "relaxed_in": "r²SCAN", "starting_structure": "a measured one from the Crystallography Open Database"}, "values": {"host_band_gap_eV": 5.0, "stable_charges": null, "transition_levels": [{"charges": "+1/-1", "above_valence_band_eV": null, "below_conduction_band_eV": null}]}, "ground_state": {"method": "r²SCAN", "program": "our DFT code", "energy_above_hull_meV_per_atom": 0, "magnetic_order": "none"}, "notes_on_the_results": {"notes": ["VASP then ran DD-RSH-CAM on three of the defect's structures and on the perfect cell, with the atoms held. Those are the states that were stable in r²SCAN or might become so, and the hybrid hasn't tested any other charge. The valence-band top is the perfect cell's highest level, moved by r²SCAN's step from its k-point to the true top, and the gap of 5.0 eV is DD-RSH-CAM's by our DFT code. These values leave out spin–orbit coupling, which narrows the ground state's gap by 0.15 eV. DD-RSH-CAM's share of exact exchange falls from 100% at short range to 19% at long range, which is the inverse of the crystal's electronic permittivity, and is half way between at 0.3 Å. Where a band edge is made of d levels whose shell isn't full, DD-RSH-CAM's gap can be far too wide: by 1 to 3 eV in the monoxides from MnO to NiO (Liu et al., 2020, J. Phys.: Condens. Matter 32, 015502). In our tests it is 0.7 eV too wide in TiO₂, whose shell is empty, and in LiCoO₂, whose cobalt has no moment, it is 6.5 eV where HSE06 gives 4.2.", "The study in r²SCAN has these doubts. A hole traps itself beside it by 0.64 eV, and in the perfect crystal by 0.53 eV, so the defect hardly binds it, and the energy and levels at a charge of 0 aren't counted. The hybrid ran only on its structures, so a level beside a charge of 0 isn't settled here either.", "As the Fermi level rises through the gap, the defect's charge seems to go from +1 to −1. (+1/−1) isn't settled, and came out 1.11 eV above the valence-band top and 3.89 eV below the conduction-band bottom. It takes more than one electron at once, but there the charge 0 lies 0.02 eV higher, so near that a negative U isn't shown.", "Counting from the valence-band top, the study from r²SCAN's energies, in HSE06's gap of 4.3 eV, has (+1/0) unsettled at 0.29 eV; (0/−1) at 0.64 eV. That puts (0/−1) 3.61 eV below HSE06's conduction-band bottom. That study's energy at a charge of 0 isn't plain r²SCAN's, whose self-interaction tends to spread a carrier. The trapped hole's energy is taken from its orbital, as calculated in the same structure without that carrier. Not all of that study's levels are settled.", "At a charge of −1, it has 8 O at 2.27 to 2.60 Å, where Ca had 8 O at 2.36 to 2.56 Å. At a charge of +1, it has 7 O at 2.06 to 2.73 Å, where Ca had 8 O at 2.36 to 2.56 Å (of which 1 O is now 2.66 Å away), and lies 0.4 Å off the site, and one O atom has moved 1.1 Å off its site, and two O have formed a bond of 1.52 Å.", "At a charge of +1, DD-RSH-CAM leaves a force of 1.4 eV/Å, net of any in the perfect cell, on an atom, so that state might gain up to some tenths of an eV by relaxing. With self-interaction taken out, the study in r²SCAN traps a hole 0.64 eV from the valence-band top, at a charge of 0. Methods can differ by half an eV or more on such a carrier, even on one structure.", "The remaining notes are on the crystal's structure and ground state.", "Learned potentials relaxed some other structures of this formula and put them higher, and DFT didn't calculate them, so one may still be lower.", "Without spin–orbit coupling, a wide gap in r²SCAN of an oxide of Bi is typically within about 10% of the measured edge of absorption."]}, "run_times": {"this_property": ["Our DFT code, r²SCAN DFPT permittivity and Born charges with their ground state (28 atoms, 36 k-points, further k-points of its own for the field's response): 3.2 min on 4 vCPUs (Intel Xeon Platinum 8488C).", "Our DFT code, RPA@r²SCAN dielectric matrix at one q-point with its ground state (28 atoms, 4 k-points, 1,562 empty bands, 150 eV screening cutoff): 82 s on 16 vCPUs (AMD EPYC).", "Our DFT code, DD-RSH-CAM single point (28 atoms, 20 k-points): 2.2 min on 16 vCPUs (AMD EPYC).", "Our DFT code, DD-RSH-CAM's screened stand-in single point with band energies (28 atoms, 20 k-points, bands at 2 k-points): 2.9 min on 16 vCPUs (AMD EPYC).", "Our DFT code, r²SCAN single point (28 atoms, 36 k-points): 22 s on 4 vCPUs (AMD EPYC).", "Our DFT code, HSE06 single point with band energies (28 atoms, 20 k-points, bands at 2 k-points): 2.3 min on 16 vCPUs (AMD EPYC).", "Our DFT code, r²SCAN single point with band energies (28 atoms, 72 k-points, bands at 4 k-points): 21 s on 16 vCPUs (AMD EPYC).", "Our DFT code, r²SCAN DFPT Γ-point phonons, permittivity and Born charges with their ground state (28 atoms, 36 k-points, further k-points of its own for the field's response): 5.5 min on 4 vCPUs (Intel Xeon 6975P-C).", "Our DFT code, r²SCAN DFPT Γ-point phonons with their ground state (28 atoms, 100 k-points): 2.7 min on 16 vCPUs (AMD EPYC).", "pydefect, finite-size charge corrections, 20 runs: 2 to 5 s each on 4 vCPUs (AMD EPYC), summing to 54 s.", "Its runs, timed or not, include those on the perfect crystal, and the semilocal search for the defect's structures."]}}